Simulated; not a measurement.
{"formula": "Ca7MgZn2", "space_group": "I4/mmm", "property": "orbital make-up of the electronic states", "method": {"name": "r²SCAN, with Löwdin's projections of the states", "program": "our DFT code", "known_error": "In our tests on 61 crystals, our DFT code and VASP agreed within 0.05 eV on a centre and 1 point on a share nine times in ten, but another choice of orbitals often changes a share by 10 to 60% of itself, and typically moves a centre by 0.1 eV, or by 0.3 for an early metal's d and 0.7 for a metal's p."}, "notes": ["Our DFT code projects the states on free atoms' orbitals, made orthogonal by Löwdin's method, and our own script averages over energy, so counts and shares are approximate.", "A shell's centre is the mean energy of the middle 80% of its filled states, over all its element's atoms, and its marks are the means around their 10% and 90% points. Its count includes its share of the bonds, so a formally empty shell has one too.", "In our tests against measurement (in arXiv:1505.05245 and arXiv:2007.11150), r²SCAN put the d states of Zn and Cd 1.6 to 3.2 eV too high.", "Energies are from the Fermi level, and states are counted down to −17 eV. A shell may have gaps between its marks, so its centre is a mean and needn't be a level. Weight in a distant band can pull a mark far out, and the centre too.", "Densities of states are of both spins, and are converged to about 5%, except beside narrow peaks and in dips. Those at the Fermi level are averaged over about 0.1 eV, so beside a steep edge they take in its tail.", "The empty d shell of Ca is projected on for the shares, and not for the counts.", "The d shell of Ca is wide enough to take in part of the neighbours' states, so its weight at the Fermi level can be too high.", "The remaining notes are on the crystal's structure and ground state.", "r²SCAN can give a metal moments that are too large, or that the real one lacks, and can choose the wrong order."], "caution": "Some of these results are doubtful; see the notes after them.", "structure": {"cell": {"a": 5.202, "c": 25.25}, "sites": [["Ca", "2a", 0, 0, 0], ["Ca", "4d", 0, 0.5, 0.25], ["Ca", "8g", 0, 0.5, 0.1079], ["Mg", "2b", 0, 0, 0.5], ["Zn", "4e", 0, 0, 0.1743]], "relaxed_in": "r²SCAN", "starting_structure": "a calculated one from the Alexandria database"}, "values": {"filled_shells": {"Zn 3d": {"electrons_per_atom": 10.0, "centre_eV": -7.07, "lower_mark_eV": -7.1, "upper_mark_eV": -7.0}}, "states_at_the_fermi_level_per_eV_per_atom": 0.72, "mean_states_per_eV_per_atom_in_ranges_from_the_fermi_level": {"−1.5 to 0 eV": 0.67, "−0.3 to 0 eV": 1.13, "0 to 0.3 eV": 0.64, "0 to 1.5 eV": 0.94}, "shares_at_the_fermi_level_percent": {"Ca 3d": 60, "the rest": 40}, "states_at_the_fermi_level_per_eV_per_atom_of_its_element": {"Ca 3d": 0.62, "Zn 3d": 0.003}}, "ground_state": {"method": "r²SCAN", "program": "our DFT code", "energy_above_hull_meV_per_atom": 84, "magnetic_order": "ferromagnetic", "kind_of_order_is_decided_in_this_method": false}, "notes_on_the_results": {"notes": ["Within 1.5 eV of the Fermi level the density of states, per eV and atom and averaged over about 0.1 eV, is highest (1.50) at +1.45 eV. Within 1.5 eV of the Fermi level it is lowest (0.45) at −1.10 eV.", "The rest of the states lies in shells that aren't named, such as most elements' outer s, or in no orbital, as between the atoms. At the Fermi level it is so large that the named shells are a poor description. Most metals' empty p shells aren't projected on, so their neighbours' counts and shares take in part of that weight.", "The remaining notes are on the crystal's structure and ground state.", "The magnetic order is undecided, since the lowest states are too close to rank with confidence."]}, "run_times": {"this_property": ["Our DFT code, r²SCAN single point with density of states, 2 runs (10 atoms, 7×7×7 k-mesh, 13×13×13 k-mesh for the density of states, spin-polarised): 44 to 48 s each on 16 vCPUs (AMD EPYC).", "Of these, the runs added for the analysis of the shells (methods run: r²SCAN) used 13 vCPU-minutes.", "Of these, the runs added for the analysis of the Fermi level (methods run: r²SCAN) used 12 vCPU-minutes.", "A calculation may also rest on runs that weren't added for it."]}}